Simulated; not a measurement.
{"material": "amorphous Mg₀.₆Sr₀.₄O₀.₆₁N₀.₂₆ on GaN", "family": "amorphous insulators on GaN and silicon carbide", "design": {"channel": "GaN", "host": "Mg", "guest": "Sr", "share": 0.4, "nitrogen": 0.3}, "what": "one cell of amorphous Mg₀.₆Sr₀.₄O₀.₆₁N₀.₂₆", "formula": "Mg39Sr26N18O38", "method": "Quenched from the melt with the learned potential PET-MAD, which also gave the vibrations, and relaxed with its cell in r²SCAN (our DFT code). The gap with vibrations is from one snapshot, so its difference from the gap at rest is noisy. A gap is at Γ. It passes over one filled level for every 20 anions, and up to as many empty ones that are spread over fewer than ten atoms. The optical permittivity is from r²SCAN in VASP.", "check_against_measurements": {"summary": "Barriers for holes were compared with 18 photoemission values from three groups, mostly of simple oxides on GaN. A change of insulator within one group's values was 0.63 eV off, against 1.03 eV for predicting no change, but among the metal oxides alone it was hardly better than predicting no change. Barriers for electrons failed the same check (1.6 eV off, no better than no change), and oxynitrides, the interface's own dipole and the other properties are unchecked.", "properties": {"barrier for holes": {"bar": "missed, with an error in a change of 0.63 eV, where 0.5 was allowed and predicting no change gives 1.03", "least_change_taken_as_resolved": "0.65 eV"}}, "failed": {"barrier for electrons": "an error in a change of 1.63 eV, against a bar of 0.50 and 1.60 for predicting no change"}}, "known_limit": "Against 12 measured cases on GaN and SiC, ten of this method's conduction edges were within about 0.8 eV, as often high as low. MgO's was about 3 eV too low, and that of an oxide of Al and Ti 1.5 eV too high. So a change in the barrier for electrons between insulators was no better than predicting none.", "caveats": ["By our own rule, a cell is partly crystallised if its cations' strongest Bragg peak is over half a perfect crystal's. Glassy ones have 0.15 to 0.4 of it, and some lie between.", "The hybrid's gaps of these glasses can miss those of real films by about 2 eV either way. Silica's is 9.9 eV against a measured 8.9 (Afanas'ev and Stesmans, 2000), and MgO's barriers on GaN are 2.3 eV for holes and 0.1 for electrons, against a measured 1.2 and 2.8 (Supardan and colleagues, 2019)."], "quench_ps": 13.8, "partly_crystallised": false, "density_g_cm3": 3.512, "optical_permittivity_zz": 3.993, "gap_ev": {"r2scan": 1.326, "hse06": 1.938, "dielectric_dependent_pbe0": 2.643, "dielectric_dependent_pbe0_with_vibrations": 2.477}, "cations": {"Mg": {"anions_around": 3.872, "median_bond_angstrom": 2.044}, "Sr": {"anions_around": 5.346, "median_bond_angstrom": 2.583}}, "largest_force_left_ev_angstrom": 0.052, "structure_from_learned_potential": {"lattice_angstrom": [[12.536, 0.0, 0.0], [0.0, 12.536, 0.0], [0.0, 0.0, 12.536]], "sites_fractional": [["O", 0.0966, 0.8687, 0.0132], ["Sr", 0.9536, 0.9993, 0.4115], ["O", 0.4989, 0.7128, 0.8427], ["O", 0.7883, 0.2069, 0.7751], ["Mg", 0.055, 0.6284, 0.4094], ["Sr", 0.4596, 0.8065, 0.216], ["Mg", 0.5519, 0.4698, 0.5682], ["O", 0.4542, 0.9623, 0.8345], ["Mg", 0.1552, 0.146, 0.3908], ["N", 0.4846, 0.6179, 0.5839], ["O", 0.823, 0.0317, 0.6176], ["O", 0.361, 0.4377, 0.1743], ["Mg", 0.8863, 0.7124, 0.5249], ["N", 0.2087, 0.5838, 0.475], ["Mg", 0.9599, 0.9276, 0.9403], ["O", 0.6064, 0.4042, 0.7094], ["Mg", 0.5404, 0.9472, 0.4205], ["Mg", 0.7375, 0.9095, 0.9684], ["Mg", 0.5495, 0.0357, 0.7301], ["Mg", 0.3349, 0.5524, 0.6256], ["Sr", 0.8639, 0.2862, 0.361], ["Sr", 0.9556, 0.2371, 0.8647], ["Mg", 0.0743, 0.2465, 0.1774], ["Mg", 0.5683, 0.8496, 0.8615], ["Sr", 0.4867, 0.9886, 0.0306], ["Mg", 0.4686, 0.0949, 0.2477], ["Sr", 0.39, 0.153, 0.8772], ["O", 0.8225, 0.7256, 0.1093], ["Mg", 0.6892, 0.0925, 0.2899], ["O", 0.43, 0.6319, 0.2841], ["Sr", 0.5245, 0.35, 0.0854], ["Mg", 0.8148, 0.0502, 0.7896], ["O", 0.6039, 0.0418, 0.1695], ["N", 0.8389, 0.0016, 0.0572], ["Sr", 0.3725, 0.715, 0.4464], ["O", 0.0156, 0.8062, 0.525], ["Mg", 0.2687, 0.9519, 0.2847], ["Mg", 0.0404, 0.3962, 0.0241], ["N", 0.9855, 0.0506, 0.8265], ["O", 0.9222, 0.8099, 0.8384], ["Sr", 0.1532, 0.0503, 0.9387], ["O", 0.9556, 0.2603, 0.0635], ["Mg", 0.8265, 0.5483, 0.4169], ["Mg", 0.9115, 0.125, 0.15], ["N", 0.6031, 0.8271, 0.028], ["O", 0.7549, 0.6512, 0.8828], ["Sr", 0.8188, 0.4363, 0.6308], ["N", 0.7582, 0.7665, 0.6117], ["O", 0.7779, 0.1924, 0.2101], ["O", 0.1307, 0.9007, 0.328], ["N", 0.7273, 0.2385, 0.5138], ["Mg", 0.7126, 0.1229, 0.079], ["Sr", 0.9322, 0.6601, 0.9666], ["O", 0.9664, 0.2876, 0.635], ["Sr", 0.6046, 0.5514, 0.3092], ["O", 0.2931, 0.1133, 0.3112], ["N", 0.3212, 0.9509, 0.1274], ["Sr", 0.2894, 0.5645, 0.8966], ["N", 0.9508, 0.5527, 0.5264], ["Sr", 0.1091, 0.4173, 0.5414], ["Mg", 0.6924, 0.6773, 0.0313], ["Mg", 0.6012, 0.261, 0.6241], ["Sr", 0.7909, 0.3723, 0.1051], ["N", 0.0113, 0.1606, 0.2997], ["Sr", 0.9709, 0.9113, 0.6836], ["Sr", 0.6005, 0.5568, 0.837], ["Mg", 0.484, 0.7074, 0.995], ["O", 0.4126, 0.1905, 0.1298], ["O", 0.3896, 0.3539, 0.905], ["N", 0.5698, 0.9803, 0.577], ["O", 0.2282, 0.2478, 0.4949], ["N", 0.3333, 0.6853, 0.0599], ["O", 0.1217, 0.037, 0.5124], ["O", 0.5977, 0.8234, 0.3482], ["Sr", 0.0286, 0.8287, 0.1904], ["O", 0.6896, 0.518, 0.4985], ["Mg", 0.8701, 0.6506, 0.237], ["Mg", 0.6011, 0.2724, 0.4084], ["Mg", 0.993, 0.4928, 0.2017], ["Mg", 0.7022, 0.9118, 0.6463], ["O", 0.9288, 0.4926, 0.054], ["N", 0.5714, 0.5657, 0.0563], ["O", 0.1706, 0.1748, 0.0783], ["Mg", 0.4285, 0.5716, 0.1388], ["Mg", 0.4581, 0.353, 0.763], ["N", 0.5256, 0.1964, 0.7536], ["Mg", 0.145, 0.8822, 0.48], ["O", 0.3942, 0.9183, 0.3711], ["O", 0.1132, 0.3985, 0.1678], ["Mg", 0.3472, 0.3096, 0.5682], ["O", 0.5585, 0.118, 0.3742], ["O", 0.218, 0.1862, 0.8118], ["O", 0.1452, 0.4108, 0.913], ["Mg", 0.7283, 0.8275, 0.431], ["Mg", 0.6554, 0.2394, 0.8421], ["O", 0.2659, 0.8481, 0.5697], ["Mg", 0.8402, 0.1927, 0.6256], ["O", 0.5696, 0.359, 0.2834], ["N", 0.0375, 0.6393, 0.2466], ["Sr", 0.2286, 0.5714, 0.2443], ["Sr", 0.7237, 0.8672, 0.2001], ["Sr", 0.2673, 0.3349, 0.0537], ["Sr", 0.1293, 0.6844, 0.6281], ["Sr", 0.3953, 0.789, 0.7058], ["Mg", 0.7853, 0.7639, 0.7791], ["Sr", 0.3428, 0.0245, 0.5213], ["Sr", 0.1125, 0.1607, 0.6542], ["Sr", 0.3798, 0.3199, 0.318], ["Mg", 0.6956, 0.0741, 0.5093], ["N", 0.8115, 0.707, 0.3722], ["Mg", 0.2411, 0.3404, 0.8122], ["Mg", 0.2478, 0.8232, 0.0528], ["O", 0.4922, 0.326, 0.5131], ["O", 0.2727, 0.6488, 0.7361], ["O", 0.8484, 0.4728, 0.2765], ["Mg", 0.6406, 0.6624, 0.5632], ["O", 0.7567, 0.9858, 0.3841], ["N", 0.7009, 0.9307, 0.8096], ["N", 0.3169, 0.404, 0.6871], ["O", 0.6684, 0.2483, 0.9945], ["Mg", 0.2816, 0.1072, 0.1526]]}, "structure_after_r2scan": {"lattice_angstrom": [[12.269, -0.066, -0.281], [-0.066, 12.58, 0.255], [-0.281, 0.255, 12.529]], "sites_fractional": [["O", 0.1014, 0.8306, 0.9859], ["Sr", 0.9512, 0.9846, 0.3764], ["O", 0.507, 0.7238, 0.8452], ["O", 0.8055, 0.1986, 0.7941], ["Mg", 0.0711, 0.6606, 0.4136], ["Sr", 0.4652, 0.7973, 0.216], ["Mg", 0.5463, 0.484, 0.5612], ["O", 0.4707, 0.9709, 0.844], ["Mg", 0.1461, 0.1353, 0.3935], ["N", 0.4812, 0.6243, 0.6003], ["O", 0.807, 0.038, 0.629], ["O", 0.3592, 0.4323, 0.1665], ["Mg", 0.8892, 0.708, 0.5269], ["N", 0.2147, 0.5856, 0.4742], ["Mg", 0.0061, 0.8786, 0.8697], ["O", 0.6047, 0.4143, 0.7017], ["Mg", 0.5496, 0.9211, 0.4386], ["Mg", 0.7759, 0.8926, 0.9928], ["Mg", 0.5239, 0.052, 0.7229], ["Mg", 0.3191, 0.561, 0.6203], ["Sr", 0.876, 0.2773, 0.3904], ["Sr", 0.9864, 0.2124, 0.9004], ["Mg", 0.0639, 0.2476, 0.1791], ["Mg", 0.5909, 0.8563, 0.8708], ["Sr", 0.4782, 0.9723, 0.0338], ["Mg", 0.4498, 0.0756, 0.2523], ["Sr", 0.4107, 0.1755, 0.9022], ["O", 0.8461, 0.7562, 0.0892], ["Mg", 0.663, 0.1016, 0.3012], ["O", 0.4272, 0.6268, 0.284], ["Sr", 0.5204, 0.353, 0.0841], ["Mg", 0.8333, 0.0393, 0.7966], ["O", 0.5865, 0.0303, 0.1834], ["N", 0.8275, 0.0069, 0.0981], ["Sr", 0.376, 0.7164, 0.4467], ["O", 0.0321, 0.7875, 0.5216], ["Mg", 0.2674, 0.9431, 0.2839], ["Mg", 0.0159, 0.4055, 0.0322], ["N", 0.0057, 0.0283, 0.81], ["O", 0.97, 0.7625, 0.7808], ["Sr", 0.1721, 0.0345, 0.9362], ["O", 0.9333, 0.272, 0.0736], ["Mg", 0.8351, 0.5539, 0.4123], ["Mg", 0.8928, 0.138, 0.1667], ["N", 0.614, 0.8252, 0.0379], ["O", 0.7721, 0.6494, 0.8812], ["Sr", 0.8138, 0.4346, 0.6257], ["N", 0.762, 0.7756, 0.6022], ["O", 0.7572, 0.1974, 0.2232], ["O", 0.1256, 0.9021, 0.3294], ["N", 0.7181, 0.2435, 0.524], ["Mg", 0.6936, 0.1146, 0.0916], ["Sr", 0.9574, 0.6562, 0.9668], ["O", 0.9655, 0.28, 0.6003], ["Sr", 0.6109, 0.558, 0.3013], ["O", 0.2791, 0.1032, 0.3069], ["N", 0.2919, 0.9449, 0.119], ["Sr", 0.3097, 0.5726, 0.8931], ["N", 0.9493, 0.5552, 0.5381], ["Sr", 0.1049, 0.4241, 0.5333], ["Mg", 0.7128, 0.6718, 0.0283], ["Mg", 0.5919, 0.2766, 0.621], ["Sr", 0.775, 0.3835, 0.1369], ["N", 0.0047, 0.158, 0.3001], ["Sr", 0.9626, 0.9227, 0.639], ["Sr", 0.6075, 0.579, 0.8021], ["Mg", 0.5041, 0.704, 0.9984], ["O", 0.3928, 0.187, 0.1266], ["O", 0.3828, 0.3717, 0.9026], ["N", 0.5595, 0.9837, 0.5876], ["O", 0.2389, 0.2257, 0.4944], ["N", 0.3507, 0.6854, 0.0519], ["O", 0.0881, 0.0277, 0.5153], ["O", 0.5844, 0.7757, 0.409], ["Sr", 0.0372, 0.8534, 0.1623], ["O", 0.686, 0.5326, 0.4909], ["Mg", 0.8888, 0.6811, 0.2275], ["Mg", 0.6035, 0.2909, 0.407], ["Mg", 0.9931, 0.499, 0.2165], ["Mg", 0.6992, 0.9123, 0.6592], ["O", 0.914, 0.5073, 0.0733], ["N", 0.5872, 0.5656, 0.0739], ["O", 0.1411, 0.1699, 0.0683], ["Mg", 0.4299, 0.5673, 0.1392], ["Mg", 0.4507, 0.3652, 0.7583], ["N", 0.517, 0.2085, 0.7466], ["Mg", 0.1531, 0.8856, 0.4852], ["O", 0.4213, 0.9348, 0.3405], ["O", 0.1076, 0.3989, 0.1726], ["Mg", 0.3421, 0.3189, 0.5624], ["O", 0.5304, 0.1508, 0.3687], ["O", 0.2171, 0.1924, 0.8307], ["O", 0.115, 0.4033, 0.9112], ["Mg", 0.7355, 0.8229, 0.4391], ["Mg", 0.6603, 0.226, 0.842], ["O", 0.3007, 0.8788, 0.5391], ["Mg", 0.8372, 0.1934, 0.6375], ["O", 0.5812, 0.3722, 0.2738], ["N", 0.0489, 0.6496, 0.2457], ["Sr", 0.2331, 0.5584, 0.2605], ["Sr", 0.7214, 0.8763, 0.2064], ["Sr", 0.2515, 0.3337, 0.0496], ["Sr", 0.0869, 0.6604, 0.6669], ["Sr", 0.3962, 0.7973, 0.6995], ["Mg", 0.8081, 0.7566, 0.77], ["Sr", 0.3719, 0.0546, 0.4949], ["Sr", 0.118, 0.1579, 0.6538], ["Sr", 0.3862, 0.3003, 0.3087], ["Mg", 0.6827, 0.0806, 0.5243], ["N", 0.8223, 0.7201, 0.3606], ["Mg", 0.2283, 0.3475, 0.8117], ["Mg", 0.2501, 0.8053, 0.0462], ["O", 0.486, 0.3442, 0.5039], ["O", 0.2658, 0.6575, 0.733], ["O", 0.8615, 0.4553, 0.2988], ["Mg", 0.6266, 0.6804, 0.5413], ["O", 0.7148, 0.9799, 0.3973], ["N", 0.7458, 0.9022, 0.8249], ["N", 0.2977, 0.4062, 0.6786], ["O", 0.6197, 0.2132, 0.9882], ["Mg", 0.2585, 0.1031, 0.1494]]}, "run_times": ["r²SCAN and HSE06 on the channel's crystal in our DFT code (4 atoms): 11 s on 16 vCPUs (Intel Xeon).", "melt, quench and vibrations of the glass with PET-MAD, 6 runs (121 atoms): 2,590 to 3,122 s each on 4 vCPUs (AMD EPYC).", "r²SCAN relaxation of the glass in our DFT code, 6 runs (121 atoms): 208 to 707 s each on 16 vCPUs (Intel Xeon).", "levels of the glass in our DFT code, once with HSE06 and twice with dielectric-dependent PBE0, 6 runs (121 atoms): 624 to 1,468 s each on 16 vCPUs (Intel Xeon).", "melt and quench of the insulator on the channel with PET-MAD, 10 runs (303 atoms): 765 to 2,216 s each on 16 vCPUs (AMD EPYC, Intel Xeon).", "r²SCAN relaxation of the stack in our DFT code, 10 runs (393 atoms): 577 to 1,870 s each on 16 vCPUs (Intel Xeon)."]}